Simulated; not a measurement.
{"fragment": "CH2CH2OH", "formula": "C2H5O", "covered_by": "C2H5*, 5 in the cell, or 4.9 a nm²", "face": "Ru(0001)", "about": "Part of a network of reactions for the thermal atomic layer deposition of Ru on itself. The slab was cut from the crystal at rev-vdW-DF2's lattice (a = 2.711, c = 4.276 Å), and is 6.4 Å thick, with its lowest 50% of atoms held. In rev-vdW-DF2's tests of this slab with Cl, CO and an adatom, a finer k-mesh than the energies' moved an energy of adsorption by up to 0.01 eV (0.5%), a wider cell (where the site was the same) by 0.01 eV (0.6%), and more held layers by 0.07 eV (3.3%), where the percentages are of those energies' mean size.", "method": "Plane-wave PAW DFT in our DFT code. rev-vdW-DF2 made the structures and vibrations, from starts that learned potentials proposed, and r²SCAN+rVV10, optB88-vdW and RPBE are single points on those structures. optB88-vdW is close kin to rev-vdW-DF2, so their agreement shows little. RPBE has no dispersion, so it binds large fragments too weakly, to the slab and to each other. A star marks what is adsorbed. Energies are electronic, with no zero-point energy unless they say so. PET-MAD ran with D3 dispersion. The slab is Ru64, with its lowest 32 atoms held, in a cell of 1.02 nm² by 25 Å, with a dipole correction. Its k-mesh is 2×2 shifted for structures and 3×3 shifted for energies, which are extrapolated from a Gaussian smearing of 0.2 eV. Each energy had a search for lower electronic states. rev-vdW-DF2's also tested for a magnet, and the other methods have spin only where it found one. In a bond or a structure the slab's atoms are marked (s) and the layer's (l), and z is from the slab's highest atom under the layer alone. Atoms count as bonded within 1.22 times the sum of their covalent radii plus 0.1 Å, and hollows of different stacking aren't told apart. Wavenumbers are with the slab held still, so by the reduced mass the stretch of a bond to one of its atoms is too low, by up to about half where that atom is much the lighter. The layer is held still too, so the stretch of a heavy atom's bond to one of its light atoms can be several times too low. The layer's copies are spectators, and whatever the equation names is added to them. Every structure has that same count, which stay whole on the slab but are arranged anew, and its energy is taken against the layer alone, as its own search arranged it, which needn't be the lowest way. What is added can squeeze the spectators into the rest of a small cell, which can cost more than on a wide face at this coverage. Only a metal atom that is added, bare or in a complex, may bond to spectators, and not if one of its ligands is their like. Any other bond to one counts as another species, and so as another step. Whether such a layer would form, or last at a process's temperature, isn't tested here.", "the_layer_alone_in_rev-vdW-DF2": {"copies_by_their_bonds": {"C to 3 Ru; H to 1 Ru": 2, "C to 2 Ru": 1, "C to 3 Ru; H to 1 Ru (×2)": 1, "C to 1 Ru": 1}}, "known_errors": ["Against 9 binding energies of H, O and small molecules on Ru, Rh and Ir, derived from measurements, the mean absolute error was 0.33 eV (29% of the mean size) in rev-vdW-DF2, 0.49 (43%) in r²SCAN+rVV10, 0.33 (29%) in optB88-vdW and 0.29 (25%) in RPBE. In rev-vdW-DF2, all of them were too strong. RPBE's error is mostly that of NH₃ and two alkanes, which it binds too weakly or not at all. In rev-vdW-DF2, 7 differences between them of over 0.2 eV (0.61 on average) were 25% off, and 100% had the right sign. So rev-vdW-DF2 missed our pass mark (0.2 eV and 25%, with differences under 50% off and 85% right in sign). Trends between faces are barely tested. No measured case had a halogen, a precursor or a large ligand, or was on Mo or a compound.", "That check is of clean faces. Among spectators only two values were checked, water's binding among O on Ru and CO's barrier to burning among O on Rh (with 0.44 of a layer, against the measured 0.5), and the mean absolute error was 0.18 eV (20% of the mean size) in rev-vdW-DF2, 0.33 (37%) in r²SCAN+rVV10, 0.18 (21%) in optB88-vdW and 0.27 (30%) in RPBE. These are too few for a pass.", "A lower arrangement may exist. A fragment that is no step's reactant has seldom had such a start.", "Of 161 random states and tops on covered faces, a search twice as long from another seed found one lower by over 0.1 eV for 29 (18%), by 1.12 eV at most, and only a higher one for 25. It found one for 1 of the 2 that had none.", "In 14 random cases with no spin in the narrower cells, VASP's r²SCAN+rVV10 gave the saddles' heights over their two ends within 0.008 eV of this program's on average (1.0% of their mean size), and 0.04 eV at worst."], "search": "The learned potential PET-MAD relaxed 72 starts, and then 48 changes to the lowest. Some were set aside, as a spectator broke up (10 starts); it broke up (5 starts). Another learned potential relaxed the lowest again. DFT relaxed 5 of the proposed structures.", "reaction": "2 CH4(g) + H2O(g) → CH2CH2OH* + 2.5 H2(g)", "its_energy_eV": {"covered": {"rev-vdW-DF2": 1.71, "r²SCAN+rVV10": 1.72, "optB88-vdW": 1.61, "RPBE": 3.42, "range": "1.81 eV, 86% of their mean size (0.11 eV without RPBE)", "signs": "agree"}, "clean": {"rev-vdW-DF2": 1.19, "r²SCAN+rVV10": 1.17, "optB88-vdW": 1.22, "RPBE": 2.5}}, "rise_from_the_clean_face_eV": {"rev-vdW-DF2": 0.52, "r²SCAN+rVV10": 0.55, "optB88-vdW": 0.39, "RPBE": 0.92, "range": "0.53 eV, 89% of their mean size (0.16 eV without RPBE)", "signs": "agree"}, "in_rev-vdW-DF2": {"bonded": "C to 1 Ru; O to 1 Ru", "bonded_on_the_clean_face": "C to 2 Ru; H to 1 Ru; O to 1 Ru", "bonds_to_the_slab_Å": {"C1–Ru(s)": [2.18], "O7–Ru(s)": [2.23]}, "own_bonds_Å": {"C1–H2": 1.1, "C1–H3": 1.1, "C1–C4": 1.51, "C4–H5": 1.11, "C4–H6": 1.1, "C4–O7": 1.47, "O7–H8": 0.98}, "bader_charge_e": -0.3, "bader_charges_e": {"C1": -0.18, "H2": -0.02, "H3": -0.02, "C4": 0.42, "H5": -0.01, "H6": -0.01, "O7": -1.05, "H8": 0.56}, "work_function_eV": {"the_layer_alone": 3.69, "with_it": 3.49}, "wavenumbers_cm-1": "131 159 184 257 282 370 429 505 613 834 907 990 1033 1117 1212 1237 1351 1394 1444 2872 2928 2957 2977 3556", "to_the_nearest_spectators_Å": ["H6–H(l) 1.81", "H8–H(l) 2.06", "H2–H(l) 2.24"], "structure_Å": "C1 0.00 0.00 2.18; H2 0.95 -0.41 2.56; H3 -0.78 -0.71 2.48; C4 -0.22 1.33 2.87; H5 -0.58 1.20 3.91; H6 0.70 1.93 2.91; O7 -1.25 2.13 2.19; H8 -1.13 3.06 2.44; Ru(s) 0.12 -0.14 0.01; Ru(s) -1.21 2.18 -0.05; H(l) 2.15 2.03 1.83; H(l) -1.56 4.97 3.09; H(l) 1.40 -2.54 2.07"}, "run_times": ["a search for a fragment's layers with the learned potential PET-MAD (141 atoms): 2,943 s on 16 vCPUs (AMD EPYC).", "anneals by molecular dynamics, and relaxations with a learned potential, and not DFT (99 atoms): 108 s on one shared H100.", "relaxations with a learned potential, and not DFT, 2 runs (99 to 107 atoms): 2 s each on one shared H100.", "rev-vdW-DF2 relaxation of a slab in our DFT code, 10 runs (99 to 107 atoms): 79 to 271 s each on 16 vCPUs (AMD EPYC, Intel Xeon).", "rev-vdW-DF2 single point on a slab in our DFT code, with a search for lower electronic states, 3 runs (99 to 107 atoms): 53 to 268 s each on 16 vCPUs (AMD EPYC, Intel Xeon).", "a search for a fragment's poses with the learned potential PET-MAD (72 atoms): 469 s on 16 vCPUs (AMD EPYC).", "a search for a fragment's poses among spectators with the learned potential PET-MAD (107 atoms): 1,218 s on 16 vCPUs (Intel Xeon).", "r²SCAN+rVV10 single point on a slab in our DFT code, with a search for lower electronic states, 2 runs (99 to 107 atoms): 129 to 257 s each on 16 vCPUs (AMD EPYC, Intel Xeon).", "optB88-vdW single point on a slab in our DFT code, with a search for lower electronic states, 2 runs (99 to 107 atoms): 46 to 68 s each on 16 vCPUs (AMD EPYC).", "RPBE single point on a slab in our DFT code, with a search for lower electronic states, 2 runs (99 to 107 atoms): 39 to 51 s each on 16 vCPUs (AMD EPYC).", "rev-vdW-DF2 force constants of an adsorbate by finite differences in our DFT code, 2 runs (107 atoms): 373 to 929 s each on 16 vCPUs (AMD EPYC, Intel Xeon)."]}